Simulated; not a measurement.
{"formula": "CaMg2Sn2", "space_group": "P4/nmm", "property": "Mössbauer parameters", "of": {"nucleus": "119Sn"}, "method": {"name": "r²SCAN", "program": "dft", "known_error": "In our tests its isomer shifts missed 27 measured ones by 0.12 mm/s on average, and its splittings were typically a quarter off, and too large for tin(II)."}, "notes": ["The parameters are for atoms at rest. Velocities are for the γ ray of 23.87 keV. The splitting has the sign of eQVzz, for the excited level's tabulated quadrupole moment Q of −132 mb (Stone, IAEA, INDC(NDS)-0833, 2021). A site's number counts its element's sites in the structure's order.", "The isomer shift is against CaSnO₃ or SnO₂, from the density at the nucleus by a straight line that is fitted to the measured shifts of 27 sites. How well it ranks similar crystals hasn't been tested.", "Spin–orbit coupling is left out, which can move the gradients at and beside Sn. In our tests it moved some heavy elements' by next to nothing, and Bi's in Bi₂Se₃ by over half."], "values": {"sites": {"Sn1": {"isomer_shift_mm_per_s": 2.27, "quadrupole_splitting_mm_per_s": 1.47, "Vzz_1e21_V_per_m2": -17.8, "asymmetry": 0, "Vzz_axis": "along c"}, "Sn2": {"isomer_shift_mm_per_s": 1.77, "quadrupole_splitting_mm_per_s": -0.03, "Vzz_1e21_V_per_m2": 0.34, "asymmetry": 0, "Vzz_axis": "along c (towards a neighbouring Mg)"}}, "mean_isomer_shift_mm_per_s": 2.02}, "structure": {"origin_choice": 2, "cell": {"a": 4.69, "c": 12.201}, "sites": [["Ca", "2c", 0.25, 0.25, 0.2484], ["Mg", "2a", 0.75, 0.25, 0], ["Mg", "2c", 0.25, 0.25, 0.6385], ["Sn", "2b", 0.75, 0.25, 0.5], ["Sn", "2c", 0.25, 0.25, 0.8597]], "relaxed_in": "r²SCAN", "starting_structure": "a calculated one from the Alexandria database"}, "ground_state": {"method": "r²SCAN", "program": "dft", "energy_above_hull_meV_per_atom": 77, "magnetic_order": "none"}, "notes_on_the_results": {"notes": ["By Löwdin's projections, Sn1's valence shell holds 1.67 s and 3.38 p electrons, of which the p orbital along the axis of Vzz holds 1.40 electrons, and the two across it 0.99 each on average; Sn2's valence shell holds 1.61 s and 4.29 p electrons, of which the p orbital along the axis of Vzz holds 1.43 electrons, and the two across it 1.43 each on average. These counts move charge from anions to cations, so they compare only between sites with like neighbours, and to about 0.03 electron. In our tests such counts followed large changes of a gradient, but not always those of about 10%. In a few test crystals an s electron was worth about +3.6 mm/s of shift, and a p electron −0.4.", "The remaining notes are on the crystal's structure and ground state.", "Another structure of this formula, one built by analogy with a form of BaMg₂Sn₂, in space group P4/nmm too but with its atoms arranged differently, lies 10 meV per atom below the crystal."]}, "run_times": {"this_property": ["r²SCAN single point with electric field gradients, 2 runs (10 atoms): 4 s (726 k-points) and 20 s (1,568 k-points) on 16 vCPUs.", "r²SCAN single point (10 atoms, 324 k-points): 28 s on 4 vCPUs (Intel Xeon).", "Together these used 8.3 vCPU-minutes."]}}